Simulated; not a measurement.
{"formula": "Zr5Pb3As", "space_group": "P6_3/mcm", "property": "relaxed structure and formation energy", "method": {"name": "r²SCAN", "program": "our DFT code", "known_error": "On alloys and other crystals with few anions or none in our tests, it missed measured formation enthalpies by 0.05 eV per atom and volumes by 1.5% on average. Its competing phases and elements may have used any of our builds. Put on one zero, their energies agreed within 0.13 meV per atom in nine of ten, but about one magnetic run in fifty ended in another state."}, "notes": ["A learned potential took the relaxation's first steps, and DFT finished it. No distortion of lower symmetry was looked for, except any that an order of spins or orbitals brings, so the crystal may be unstable against one.", "The values with spin–orbit coupling rest on a further run, with no atom moved. All the others leave it out. In our tests on six compounds, our DFT code and VASP differed by 0.01 eV per atom on average in the coupling's effect on the formation energy.", "The hull is built from a list of measured and predicted phases of these elements, in the same method. Most of those were relaxed by a learned potential and then loosely by DFT, which in a few left the potential's cell as it was.", "In our tests the cohesive energies of 22 transition metals missed by 0.4 eV per atom on average, and a compound carries its elements' errors in proportion.", "Without spin–orbit coupling, which lowers free atoms of Tl, Pb, Bi and Po, the cohesive energy is too high.", "The states at the Fermi level are averaged over about 0.1 eV.", "A label such as Zr1 counts that element's sites, in the structure's order.", "The formation energy is relative to ω-Zr (lower in r²SCAN than its usual form), fcc Pb and black As (not its usual form).", "Our list of phases has no other structure of this formula, so none was compared."], "values": {"formation_energy_eV_per_atom": -0.656, "energy_above_hull_meV_per_atom": 0, "cohesive_energy_eV_per_atom": 5.08, "band_gap_eV": 0.0, "states_at_fermi_level_per_eV_per_atom": 0.44, "unenhanced_sommerfeld_coefficient_mJ_per_K2_per_mol_of_atoms": 1.03, "density_g_per_cm3": 9.56, "volume_Å3_per_atom": 22.25, "magnetic_order": "none", "formation_energy_with_spin_orbit_eV_per_atom": -0.668, "band_gap_with_spin_orbit_eV": 0.0, "states_at_fermi_level_with_spin_orbit_per_eV_per_atom": 0.45, "dimensions_of_bonding": 3, "is_polar": false, "nearest_neighbours_Å": {"Zr–As": 2.71, "Zr–Zr": 3.02, "Zr–Pb": 3.04}, "neighbours": {"Zr1": "8 Zr (2 at 3.02 and 6 at 3.63 Å) and 6 Pb at 3.08 Å", "Zr2": "2 As at 2.71 Å (68° apart), 5 Pb (3 at 3.04 and 2 at 3.25 Å) and 8 Zr (4 at 3.63 and 4 at 3.77 Å)", "Pb": "9 Zr (3 at 3.04, 4 at 3.08 and 2 at 3.25 Å) and 2 Pb at 3.53 Å", "As": "6 Zr at 2.71 Å and 2 As at 3.02 Å"}, "lowest_mixture_of_other_formulas": [{"formula": "Zr5Pb4", "space_group": "P6_3/mcm", "share_of_atoms": 0.75, "formation_energy_eV_per_atom": -0.385, "structure_is_by_analogy": true}, {"formula": "Zr3As2", "space_group": "Pnma", "share_of_atoms": 0.139, "formation_energy_eV_per_atom": -1.201, "structure_is_from": "the Materials Project"}, {"formula": "ZrAs", "space_group": "P6_3/mmc", "share_of_atoms": 0.111, "formation_energy_eV_per_atom": -1.332, "structure_is_from": "the Materials Project"}], "energy_above_that_mixture_meV_per_atom": -53}, "structure": {"cell": {"a": 8.752, "c": 6.037}, "sites": [["Zr", "4d", "1/3", "2/3", 0], ["Zr", "6g", 0.2574, 0, 0.25], ["Pb", "6g", 0.6044, 0, 0.25], ["As", "2b", 0, 0, 0]], "relaxed_in": "r²SCAN", "before_relaxation": {"source": "a calculated one from the Open Quantum Materials Database", "space_group": "P6_3/mcm", "cell": {"a": 8.766, "c": 6.024}, "sites": [["Zr", "4d", "1/3", "2/3", 0], ["Zr", "6g", 0.2581, 0, 0.25], ["Pb", "6g", 0.6044, 0, 0.25], ["As", "2b", 0, 0, 0]]}}, "notes_on_the_results": {"notes": ["The relaxed crystal is itself among the listed phases, one built by analogy with a form of Zr₅Sn₃As.", "No lower state came from starting with parallel or opposed spins."]}, "run_times": {"relaxation_and_ground_state": ["Our DFT code, r²SCAN single point (18 atoms, 36 k-points, spin-polarised): 24 s on 4 vCPUs (AMD EPYC).", "Our DFT code, r²SCAN relaxation (18 atoms, 150 k-points, 5 steps): 13 s on 16 vCPUs (AMD EPYC).", "Our DFT code, r²SCAN single point, 6 runs (18 atoms, 96 k-points, light settings): from 14 s to 34 s (spin-polarised) on 4 vCPUs (AMD EPYC), summing to 2.8 min.", "Our DFT code, r²SCAN single point, 4 runs: from 10 s (18 atoms, 96 k-points, spin-polarised, light settings) to 36 s (36 atoms, 48 k-points, spin-polarised, light settings) on 16 vCPUs (AMD EPYC), summing to 82 s.", "Our DFT code, r²SCAN single point with band energies (18 atoms, 175 k-points, bands at 78 k-points): 17 s on 16 vCPUs (AMD EPYC).", "Our DFT code, r²SCAN single point with density of states (18 atoms, 80 k-points, 640-point k-mesh for the density of states): 11 s on 16 vCPUs (AMD EPYC).", "Our DFT code, r²SCAN+SOC single point with density of states (18 atoms, 80 k-points, 640-point k-mesh for the density of states): 49 s on 16 vCPUs (AMD EPYC).", "Together these used 59 vCPU-minutes."]}}